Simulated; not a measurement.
{"formula": "Cs3InO3", "space_group": "P2_1/c", "property": "band gap", "method": {"name": "HSE06, without phonons or spin–orbit coupling, but for the values that name the coupling", "program": "our DFT code", "known_error": "In our tests on 31 oxides and halides of Zn, Cd, Ga, In, Ge, Sn or Sb, HSE06's gap was nearly always narrower than the measured one, by 0.55 eV on average."}, "notes": ["HSE06's band edges were sought on its k-mesh, at points where the ground state's bands lie at or near their edges, and where its own levels pointed to a narrower gap. So a place that symmetry doesn't fix is usually taken from those bands, and is only rough.", "Coordinates of k are in the reciprocal axes of the conventional cell."], "values": {"band_gap_eV": 3.76, "gap_type": "indirect, but nearly direct", "valence_top_at": "near k = (0.05, 0, −0.39)", "conduction_bottom_at": "Γ", "least_direct_gap_eV": 3.77, "least_direct_gap_at": "Γ", "band_gap_with_spin_orbit_eV": 3.76}, "structure": {"cell": {"a": 8.149, "b": 7.226, "c": 11.713, "beta": 95.13}, "sites": [["Cs", "4e", 0.045, 0.1184, 0.1558], ["Cs", "4e", 0.3524, 0.1709, 0.9294], ["Cs", "4e", 0.3751, 0.6789, 0.8063], ["In", "4e", 0.1565, 0.5833, 0.0676], ["O", "4e", 0.0991, 0.0528, 0.4077], ["O", "4e", 0.2497, 0.6596, 0.5412], ["O", "4e", 0.2901, 0.0617, 0.6928]], "relaxed_in": "r²SCAN+rVV10", "starting_structure": "a calculated one from the Materials Project"}, "ground_state": {"method": "r²SCAN+rVV10", "program": "our DFT code", "energy_above_hull_meV_per_atom": 0, "band_gap_eV": 2.82, "magnetic_order": "none"}, "notes_on_the_results": {"notes": ["At their nearest, the two edges' k-points lie 0.21 Å⁻¹ apart.", "Spin–orbit coupling doesn't change the gap in r²SCAN on this structure, and so is taken not to change HSE06's.", "The remaining notes are on the crystal's structure and ground state.", "An estimate puts this formula's other structure higher. It rests on a stored DFT result in ABINIT's r²SCAN, shifted by a fit to the scale of our DFT code's r²SCAN+rVV10. Only the shift depends on a structure that a learned potential relaxed."]}, "run_times": {"this_property": ["Our DFT code, HSE06 single point with band energies (28 atoms, 18 k-points, bands at 8 k-points): 31 s on 32 vCPUs (AMD EPYC).", "Our DFT code, r²SCAN single point (28 atoms, 18 k-points): 20 s on 4 vCPUs (AMD EPYC).", "Our DFT code, r²SCAN single point (28 atoms, 60 k-points): 17 s on 16 vCPUs (AMD EPYC).", "Our DFT code, r²SCAN single point with band energies, 3 runs (28 atoms, 18 k-points): from 12 s (bands at 12 k-points) to 20 s (bands at 44 k-points) on 16 vCPUs (AMD EPYC), summing to 45 s.", "Our DFT code, r²SCAN+SOC single point with band energies (28 atoms, 18 k-points, with a search for the band edges over many further k-points): 43 s on 16 vCPUs (AMD EPYC).", "Together these used 46 vCPU-minutes.", "Of these, the runs added for a study of the band edges with spin–orbit coupling (methods run: r²SCAN, r²SCAN+SOC) used 29 vCPU-minutes.", "A calculation may also rest on runs that weren't added for it."]}}